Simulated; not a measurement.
{"title": "First ligand exchange, on hydroxylated monoclinic HfO₂(001), with 7.6 bridging OH per nm²: HfCl₄ binds at O–H and loses Cl as HCl", "sort": "first ligand exchange", "process": "Steps of this sort occur in a precursor's half-cycle of atomic layer deposition. These molecules and this surface are one of many combinations that were calculated for comparison, and need not be a working process.", "equation": "O–H* + HfCl₄ → O–HfCl₃* + HCl", "notation": "A star marks what is bound to the surface.", "surface": "hydroxylated monoclinic HfO₂(001), with 7.6 bridging OH per nm²", "molecules": ["HfCl₄, hafnium tetrachloride", "HCl, hydrogen chloride"], "series": [{"series": "on several surfaces: HfCl₄ binds at X–H and loses Cl as HCl", "what_changes": "the surface", "here": "hydroxylated monoclinic HfO₂(001), with 7.6 bridging OH per nm²"}, {"series": "on hydroxylated monoclinic HfO₂(001), with 7.6 bridging OH per nm²: MCl₄ binds at O–H and loses Cl as HCl", "what_changes": "the central atom M", "here": "Hf"}, {"series": "on hydroxylated monoclinic HfO₂(001), with 7.6 bridging OH per nm²: HfL₄ binds at O–H and loses L as HL", "what_changes": "the ligand L", "here": "Cl"}, {"series": "on hydroxylated monoclinic HfO₂(001), with 7.6 bridging OH per nm²: HfCl₄ loses one Cl after another, the first as it arrives from the gas", "what_changes": "the number of ligands already lost", "here": 0}], "method": {"slab": "The slab was cut from the bulk crystal, with 4 trilayers, of which the lowest is held. Water was split on it, at places that were sought with the learned potential PET-MAD and ranked in r²SCAN+rVV10. Its back has the same ending, which is held too. The cell has r²SCAN+rVV10's own lattice constants. For this record DFT relaxed all but the 36 held atoms of the slab's 120 (Hf₃₂H₁₆O₇₂), in a periodic cell of 10.18 by 10.37 Å at 90° (1.06 nm²) that is 27.5 Å high.", "dft": "Plane-wave PAW DFT in our DFT code, with a cutoff of 540 eV (around which the plane waves fade out), the Γ point alone, Gaussian smearing of 0.01 eV and a dipole correction. Each gas is one molecule in a box, at the same cutoff. Structures were converged on r²SCAN+rVV10's own forces, to 0.03 eV/Å unless a doubt says otherwise, by our optimiser, in which a learned potential only chooses the next point. Each energy is then a single point with a search for lower electronic states, magnetic ones included. The values in HSE06-D3(BJ), rev-vdW-DF2, RPBE and ωB97M-V are such single points on r²SCAN+rVV10's structures, and not those methods' own minima or saddles. RPBE has no dispersion term, so can put a state that dispersion binds, as it does a large adsorbed molecule, far too high.", "search": "Paths were searched with the potential PET-MAD (PET-MAD-S 1.6, learned from r²SCAN without spin), with D3(BJ) added. From 28 choices of reacting atoms it relaxed 199 poses with the bonds half made, tried to climb from 33 of them to saddles, and drove the bonds from 20 other starts, and found 9 paths, repeats included. The choices were of these sorts: at an OH bonded to two Hf, with that group's own hydrogen; at an OH bonded to two Hf, with the proton of a neighbour, an OH bonded to two Hf; at an O atom bonded to two Hf, with the proton of a neighbour, an OH bonded to two Hf; at an OH bonded to two Hf, with that group's own hydrogen, from a start that also touches an OH bonded to two Hf; at an OH bonded to two Hf, with that group's own hydrogen, from a start that also touches an O atom bonded to two Hf. A second learned potential made 160 further searches for saddles and relaxed 200 poses of the adsorbed gas. 7 of the lowest paths were then tried in DFT. The record gives one that runs downhill from the gas if there is one, and otherwise the lowest, preferring those without side reactions. Each saddle has a negative curvature in DFT, and was followed down on both sides. A lower path, or another reaction altogether, may exist. Any barrier between the gas and the path's start wasn't searched for in DFT.", "zero_point_terms": "They are harmonic, from the vibrations of 12 atoms at and around the reacting bonds, with all the others held. Each is for r²SCAN+rVV10's own states, and needn't suit a method whose value is between others.", "warnings": "The optimiser's points go through the program's interface for dynamics, which can warn of a trajectory's energy whenever the search jumps to an unrelated structure. A real change of electronic state at a given structure shows against its single point, and is then listed as a doubt."}, "known_errors": ["This sort of step missed our check against measurements. Against 4 measured apparent activation energies, of silanes with silica's OH and of water with Al–CH₃, with zero-point terms added, r²SCAN+rVV10 was off by 0.27 eV on average (31% of their mean size), and too low in 2. On the same structures the error was 0.26 eV (30%) in HSE06-D3(BJ), 0.28 eV (33%) in rev-vdW-DF2, 0.48 eV (56%) in RPBE. Of 5 differences over 0.3 eV between those cases, r²SCAN+rVV10 had the right sign in 3, and was off by 0.45 eV (55%) on average. One reference was measured in supercritical CO₂, and one is our slope through two measured rates. No barrier of a metal precursor, or on a nitride, was checked. As a rough test of energies, one molecule's ligand exchanges in r²SCAN+rVV10 released this share of a whole cycle's measured heat, which includes the film's condensation: 72% for Al₂O₃.", "In 97 random steps of this kind, searched with one potential, a second search with twice the tries found a path more than 0.1 eV lower, or one with no barrier, in 16, where barriers averaged 0.9 eV. Three slower ones hadn't ended, and neither search can find a mechanism that wasn't among its routes.", "On our structures, mostly of non-metals, VASP's single points repeated 133 of r²SCAN+rVV10's barriers to 0.008 eV on average (1% of their mean size), and 159 reaction energies to 0.012 eV (1%). A finer k-mesh moved such values by under 0.01 eV on average (under 1%), and by 0.17 eV at most.", "Energies are electronic ones, extrapolated to no smearing, with no zero-point, thermal or entropy terms and no spin–orbit coupling. They hold for this slab and coverage, and the slab's size wasn't varied for this case."], "doubts": ["Some of these results are doubtful; see the notes after them."], "reacting_bonds": {"site_and_mechanism": "at an OH bonded to two Hf, with that group's own hydrogen, from a start that also touches an OH bonded to two Hf", "bonds_to_form": ["H117–Cl123", "Hf121–O114"], "bonds_to_break": ["O114–H117"], "pairs_that_the_search_drew_together": ["Hf121–O102"], "bonds_free_to_break_or_stay": ["Hf121–Cl123"]}, "outcome": "One saddle was found on the path.", "values": [{"quantity": "barrier, for a later part of the step", "definition": "The energy of the saddle less that of the adsorbed complex. The path itself starts 0.22 eV above the latter, and no barrier between those two was calculated.", "eV": null}, {"quantity": "saddle's energy from the gas, for a later part of the step", "definition": "The energy of the saddle less that of the reactants apart. It's negative where the saddle lies below the gas's level.", "eV": null}, {"quantity": "reverse barrier, for a part of the step", "definition": "The energy of the saddle less that of the path's end.", "eV": null}, {"quantity": "adsorption energy", "definition": "The energy of the adsorbed complex less that of the reactants apart. It's negative where the gas binds, before it reacts. Only places near the reacting sites were searched.", "eV": {"r²SCAN+rVV10": -2.85, "HSE06-D3(BJ)": -3.06, "rev-vdW-DF2": -2.35, "RPBE": -0.53, "ωB97M-V": -3.09}, "agreement": "The slab's 4 methods with dispersion agree on the sign, and span 0.74 eV, or 26% of r²SCAN+rVV10's value. RPBE, without dispersion, has the same sign as r²SCAN+rVV10.", "zero_point_term_to_add_eV": {"r²SCAN+rVV10": 0.03}}, {"quantity": "reaction energy", "definition": "The energy of the products apart less that of the reactants apart. It's negative where the step releases energy. The surface after was relaxed from this path's end, and may not be in its lowest form.", "eV": {"r²SCAN+rVV10": -1.56, "HSE06-D3(BJ)": -1.76, "rev-vdW-DF2": -1.22, "RPBE": 0.13, "ωB97M-V": -1.73}, "agreement": "The slab's 4 methods with dispersion agree on the sign, and span 0.54 eV, or 35% of r²SCAN+rVV10's value. RPBE, without dispersion, has the opposite sign to r²SCAN+rVV10.", "zero_point_term_to_add_eV": {"r²SCAN+rVV10": -0.1}}, {"quantity": "reaction energy to the lowest product found", "definition": "The same equation's energy, to the lowest product of a separate search over sites and conformers, which a learned potential proposed and DFT relaxed. No path to that product was calculated. This case's series take this value. Its route or site, before it relaxed: at an OH bonded to two Hf, with that group's own hydrogen. In it O101 is bonded to Hf95, Hf121 and Hf99; Hf121 is bonded to O101, O105, O116, Cl125, Cl124 and Cl123.", "eV": {"r²SCAN+rVV10": -2.07, "HSE06-D3(BJ)": -2.28, "rev-vdW-DF2": -1.75, "RPBE": -0.58, "ωB97M-V": -2.31}, "agreement": "The slab's 4 methods with dispersion agree on the sign, and span 0.56 eV, or 27% of r²SCAN+rVV10's value. RPBE, without dispersion, has the same sign as r²SCAN+rVV10."}, {"quantity": "reaction energy before anything leaves", "definition": "The energy of the path's end less that of the reactants apart.", "eV": {"r²SCAN+rVV10": -2.07, "HSE06-D3(BJ)": -2.24, "rev-vdW-DF2": -1.62, "RPBE": 0.35, "ωB97M-V": -2.19}, "agreement": "The slab's 4 methods with dispersion agree on the sign, and span 0.62 eV, or 30% of r²SCAN+rVV10's value. RPBE, without dispersion, has the opposite sign to r²SCAN+rVV10.", "zero_point_term_to_add_eV": {"r²SCAN+rVV10": -0.04}}, {"quantity": "desorption energy of what leaves", "definition": "The energy of the products apart less that of the path's end. It includes the surface's relaxation afterwards, and no barrier to it was searched for.", "eV": {"r²SCAN+rVV10": 0.51, "HSE06-D3(BJ)": 0.48, "rev-vdW-DF2": 0.4, "RPBE": -0.21, "ωB97M-V": 0.46}, "agreement": "The slab's 4 methods with dispersion agree on the sign, and span 0.11 eV, or 22% of r²SCAN+rVV10's value. RPBE, without dispersion, has the opposite sign to r²SCAN+rVV10.", "zero_point_term_to_add_eV": {"r²SCAN+rVV10": -0.05}}], "notes": ["No rate is given, since the barrier or the vibrations that were calculated don't support one."], "states": {"about": "All of these are r²SCAN+rVV10's, unless a key names another method. An atom's number is its place in the cell, and a bonded neighbour is any atom within about 1.3 times the sum of the covalent radii, which at a saddle can be a mere contact. Energies count from the surface before the step, with any arriving gas far away. An imaginary wavenumber is from DFT's curvature along a direction that the optimiser's model gave, so its size is a lower limit. Stiff vibrations are the harmonic ones above 1300 cm⁻¹, of the atoms around the reacting bonds alone. A slab's gap and edges are those of the whole thin slab at its k-points, surface states and underside included, so they aren't the material's own. Where a molecule has no bound empty level, its LUMO is a state of its box. The dipole is the whole cell's, and is positive where its positive end is on top.", "in_order": [{"state": "the surface before the step", "is": "a minimum", "lengths_Å": {"O114–H117": 0.96}, "stiff_vibrations_per_cm": [3487, 3848], "bonded_neighbours_Å": {"O102": "H111 0.98, Hf97 2.15, Hf94 2.18", "O114": "H117 0.96, Hf98 2.13, Hf94 2.20", "H117": "O114 0.96"}, "bader_charges_e": {"O102": -1.33, "O114": -1.29, "H117": 0.6}, "gap_eV": {"r²SCAN+rVV10": 4.83, "HSE06-D3(BJ)": 5.98}, "band_edges_from_the_vacuum_eV": {"r²SCAN+rVV10": {"highest_filled": -7.09, "lowest_empty": -2.26}, "HSE06-D3(BJ)": {"highest_filled": -7.83, "lowest_empty": -1.85}}, "dipole_e_Å": -0.01}, {"state": "the arriving gas", "is": "a molecule of HfCl₄", "lengths_Å": {"Hf121–Cl123": 2.3}, "bonded_neighbours_Å": {"Hf121": "Cl123 2.30, Cl122 2.30, Cl124 2.30, Cl125 2.30", "Cl123": "Hf121 2.30"}, "bader_charges_e": {"Hf121": 2.39, "Cl123": -0.6}, "homo_lumo_gap_eV": {"r²SCAN+rVV10": 5.88, "HSE06-D3(BJ)": 6.82}}, {"state": "the adsorbed complex", "is": "a minimum off the path, the lowest that was found with the gas whole, which may lie at another site", "energy_eV": -2.85, "lengths_Å": {"Hf121–Cl123": 2.36, "Hf121–O106": 2.05, "Hf121–O115": 2.21}, "stiff_vibrations_per_cm": [3562, 3774], "bonded_neighbours_Å": {"O106": "Hf121 2.05, Hf99 2.08, Hf94 2.08", "O115": "H120 0.97, Hf121 2.21, Hf99 2.24, Hf96 2.26", "Hf121": "O106 2.05, O115 2.21, O104 2.48, Cl123 2.36, Cl125 2.41, Cl124 2.50, Cl122 2.73", "Cl123": "Hf121 2.36"}, "bader_charges_e": {"O106": -1.32, "O115": -1.31, "Hf121": 2.57, "Cl123": -0.63, "sum over the atoms from the gas": -0.1}, "gap_eV": {"r²SCAN+rVV10": 4.26, "HSE06-D3(BJ)": 5.25}, "dipole_e_Å": -0.74, "other_bonds_since_the_reactants": "Hf99–Cl122, Hf100–Cl124, O104–Hf121, O106–Hf121 and O115–Hf121 formed"}, {"state": "the path's start", "is": "a minimum", "energy_eV": -2.63, "lengths_Å": {"H117–Cl123": 3.1, "Hf121–O114": 2.15, "O114–H117": 0.97, "Hf121–O102": 2.48, "Hf121–Cl123": 2.81}, "other_bonds_since_the_reactants": "Hf97–Cl122, Hf98–Cl123 and O107–Hf121 formed"}, {"state": "the saddle", "is": "a saddle", "energy_eV": -1.44, "lengths_Å": {"H117–Cl123": 1.45, "Hf121–O114": 2.04, "O114–H117": 1.41, "Hf121–O102": 2.26, "Hf121–Cl123": 3.37}, "angles_deg": {"O114–H117–Cl123": 149, "Hf121–Cl123–H117": 45, "H117–O114–Hf121": 94, "Cl123–Hf121–O114": 55}, "imaginary_wavenumber_per_cm": 553, "stiff_vibrations_per_cm": [1327, 3587], "bonded_neighbours_Å": {"O102": "H111 0.97, Hf94 2.25, Hf121 2.26, Hf97 2.27", "O114": "Hf121 2.04, Hf98 2.17, Hf94 2.33", "H117": "Cl123 1.45", "Hf121": "O114 2.04, O107 2.07, O102 2.26, Cl124 2.34, Cl125 2.47, Cl122 2.47", "Cl123": "H117 1.45, Hf98 2.88"}, "bader_charges_e": {"O102": -1.31, "O114": -1.3, "H117": 0.46, "Hf121": 2.58, "Cl123": -0.52}, "gap_eV": {"r²SCAN+rVV10": 4.6, "HSE06-D3(BJ)": 5.68}, "dipole_e_Å": -0.61, "other_bonds_since_the_reactants": "Hf94–Cl125, Hf97–Cl122, Hf98–Cl123 and O107–Hf121 formed"}, {"state": "the path's end", "is": "a minimum", "energy_eV": -2.07, "lengths_Å": {"H117–Cl123": 1.33, "Hf121–O114": 1.96, "O114–H117": 3.42, "Hf121–O102": 2.24, "Hf121–Cl123": 3.89}, "stiff_vibrations_per_cm": [2315, 3574], "bonded_neighbours_Å": {"O102": "H111 0.97, Hf97 2.23, Hf121 2.24, Hf94 2.27", "O114": "Hf121 1.96, Hf98 2.11, Hf94 2.21", "H117": "Cl123 1.33", "Hf121": "O114 1.96, O107 2.07, O102 2.24, Cl124 2.40, Cl125 2.45, Cl122 2.50", "Cl123": "H117 1.33, Hf98 3.16"}, "bader_charges_e": {"O102": -1.31, "O114": -1.29, "H117": 0.36, "Hf121": 2.58, "Cl123": -0.41}, "gap_eV": {"r²SCAN+rVV10": 4.67, "HSE06-D3(BJ)": 5.81}, "dipole_e_Å": -0.47, "other_bonds_since_the_reactants": "Hf97–Cl122, Hf98–Cl123 and O107–Hf121 formed"}, {"state": "the surface after the step", "is": "a minimum", "lengths_Å": {"Hf121–O114": 1.98, "Hf121–O102": 2.3}, "stiff_vibrations_per_cm": [3593], "bonded_neighbours_Å": {"O102": "H111 0.97, Hf97 2.23, Hf94 2.26, Hf121 2.30", "O114": "Hf121 1.98, Hf98 2.10, Hf94 2.18", "Hf121": "O114 1.98, O107 2.08, O102 2.30, Cl124 2.35, Cl125 2.44, Cl122 2.51"}, "bader_charges_e": {"O102": -1.31, "O114": -1.29, "Hf121": 2.57}, "gap_eV": {"r²SCAN+rVV10": 4.72, "HSE06-D3(BJ)": 5.86}, "band_edges_from_the_vacuum_eV": {"r²SCAN+rVV10": {"highest_filled": -7.97, "lowest_empty": -3.26}, "HSE06-D3(BJ)": {"highest_filled": -8.72, "lowest_empty": -2.87}}, "dipole_e_Å": -0.56, "other_bonds_since_the_reactants": "Hf97–Cl122 and O107–Hf121 formed"}, {"state": "the leaving gas", "is": "a molecule of HCl", "lengths_Å": {"H117–Cl123": 1.28}, "stiff_vibrations_per_cm": [2970], "bonded_neighbours_Å": {"H117": "Cl123 1.28", "Cl123": "H117 1.28"}, "bader_charges_e": {"H117": 0.29, "Cl123": -0.29}, "homo_lumo_gap_eV": {"r²SCAN+rVV10": 7.77, "HSE06-D3(BJ)": 8.29}}]}, "structures": {"about": "Positions in Å of the reacting groups and the atoms that hold them, with the vacuum along +z. The slab is periodic in its plane, so two bonded atoms may be printed a cell apart. The minima and saddles are r²SCAN+rVV10's.", "the path's start": "Hf94 1.69 7.85 15.53; Hf97 -1.45 10.64 15.90; Hf98 3.84 10.62 15.87; O102 0.52 9.60 16.20; O107 2.13 11.49 16.67; H111 1.00 10.38 15.85; O114 2.84 9.00 17.12; H117 3.39 8.33 17.56; Hf121 1.62 10.29 18.31; Cl122 -0.50 11.55 18.30; Cl123 4.28 11.19 18.38; Cl124 1.88 10.83 20.57; Cl125 0.51 8.18 18.82", "the saddle": "Hf94 1.73 7.84 15.59; Hf97 -1.51 10.67 15.89; Hf98 3.79 10.60 15.81; O102 0.52 9.66 16.10; O107 2.22 11.59 16.83; H111 0.86 10.38 15.55; O114 2.91 9.11 17.14; H117 3.94 9.54 18.01; Hf121 1.45 10.15 18.10; Cl122 -0.63 11.48 18.31; Cl123 4.77 10.61 18.52; Cl124 1.96 10.54 20.35; Cl125 0.36 7.96 18.42", "the path's end": "Hf94 1.74 7.84 15.55; Hf97 -1.51 10.67 15.90; Hf98 3.78 10.55 15.82; O102 0.47 9.64 16.10; O107 2.24 11.57 16.82; H111 0.84 10.36 15.55; O114 2.83 9.09 17.02; H117 3.98 11.37 19.30; Hf121 1.48 10.09 18.05; Cl122 -0.57 11.48 18.34; Cl123 4.98 11.73 18.50; Cl124 2.40 10.57 20.21; Cl125 0.32 8.00 18.57"}, "notes_on_the_results": {"doubts": ["At the path's start Hf121–Cl123 parted already. No saddle was located for that, and one may lie higher.", "Another proposed path, which might be lower, came to nothing in DFT. The path has a hump, at which no saddle was found."]}, "run_times": ["search for the step's paths with the learned potential PET-MAD and D3(BJ) (125 atoms): 3,208 s on 16 vCPUs (Intel Xeon).", "first guesses at the step's saddles with the learned potential PET-MAD and D3(BJ) (125 atoms): 456 s on 16 vCPUs (AMD EPYC).", "searches for saddles and their ends with a learned potential, and not DFT, 3 runs (125 atoms): 36 to 293 s each on one shared H100.", "turning groups about their bonds, with no energies: 2 s on 4 vCPUs (AMD EPYC).", "relaxations with a learned potential, and not DFT, 2 runs (123 to 125 atoms): 24 to 39 s each on one shared H100.", "checks of the proposed structures with the learned potential PET-MAD and D3(BJ), 2 runs (125 atoms): 35 to 412 s each on 8 vCPUs (AMD EPYC).", "r²SCAN+rVV10 relaxation in our DFT code, with the learned potential PET-MAD choosing the steps, 10 runs (120 to 125 atoms): 39 to 206 s each on 16 vCPUs (AMD EPYC).", "r²SCAN+rVV10 single point in our DFT code, with a search for lower electronic states, 13 runs (120 to 125 atoms): 98 to 379 s each on 16 vCPUs (AMD EPYC, Intel Xeon).", "r²SCAN+rVV10 relaxation of a molecule in our DFT code, with the learned potential PET-MAD choosing the steps, 2 runs (2 to 5 atoms): 17 to 25 s each on 8 vCPUs (AMD EPYC).", "r²SCAN+rVV10 single point of a molecule in our DFT code, with a search for lower electronic states, 2 runs (2 to 5 atoms): 26 to 31 s each on 8 vCPUs (AMD EPYC).", "r²SCAN+rVV10 search for saddles and their ends in our DFT code, with the learned potential PET-MAD choosing the steps (125 atoms): 6,713 s on 16 vCPUs (AMD EPYC).", "search for the lowest product with the learned potential PET-MAD and D3(BJ) (125 atoms): 396 s on 16 vCPUs (Intel Xeon).", "rev-vdW-DF2 single point in our DFT code, with a search for lower electronic states, 2 runs (120 to 123 atoms): 36 to 84 s each on 16 vCPUs (AMD EPYC).", "RPBE single point in our DFT code, with a search for lower electronic states, 2 runs (120 to 123 atoms): 29 to 58 s each on 16 vCPUs (AMD EPYC).", "HSE06-D3(BJ) single point in our DFT code, with a search for lower electronic states, 2 runs (120 to 123 atoms): 21 to 23 s each on one H200.", "ωB97M-V single point in our DFT code, with a search for lower electronic states, 2 runs (120 to 123 atoms): 41 to 43 s each on one H200.", "rev-vdW-DF2 single point of a molecule in our DFT code, with a search for lower electronic states, 2 runs (2 to 5 atoms): 18 to 22 s each on 8 vCPUs (AMD EPYC).", "RPBE single point of a molecule in our DFT code, with a search for lower electronic states, 2 runs (2 to 5 atoms): 8 to 10 s each on 8 vCPUs (AMD EPYC).", "HSE06-D3(BJ) single point of a molecule in our DFT code, with a search for lower electronic states, 2 runs (2 to 5 atoms): 19 to 24 s each on 8 vCPUs (AMD EPYC).", "ωB97M-V single point of a molecule in our DFT code, with a search for lower electronic states, 2 runs (2 to 5 atoms): 45 to 49 s each on 8 vCPUs (AMD EPYC).", "rev-vdW-DF2 single points on 4 structures in our DFT code, with a search for lower electronic states (125 atoms): 324 s on 16 vCPUs (AMD EPYC).", "RPBE single points on 4 structures in our DFT code, with a search for lower electronic states (125 atoms): 211 s on 16 vCPUs (AMD EPYC).", "HSE06-D3(BJ) single points on 4 structures in our DFT code, with a search for lower electronic states (125 atoms): 71 s on one H200.", "ωB97M-V single points on 4 structures in our DFT code, with a search for lower electronic states (125 atoms): 179 s on one H200.", "r²SCAN+rVV10 force constants by finite differences in our DFT code, 5 runs (120 to 125 atoms): 454 to 855 s each on 16 vCPUs (AMD EPYC).", "r²SCAN+rVV10 force constants by finite differences in our DFT code, 2 runs (2 to 5 atoms): 41 to 82 s each on 8 vCPUs (AMD EPYC)."]}